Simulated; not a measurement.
{"fragment": "SiBr", "formula": "SiBr", "face": "C54-TiSi₂(111)", "about": "Part of a network of reactions for the thermal atomic layer deposition of TiSi2 on itself. The slab was cut from the crystal at rev-vdW-DF2's lattice (a = 4.805, b = 8.267, c = 8.541 Å), and is 6.9 Å thick, with its lowest 42% of atoms held and Si outermost. In rev-vdW-DF2 it had the lowest surface energy of 26 endings of 9 low-index faces that aren't polar, each in its smallest cell, at chemical potentials midway between those of the film's equilibria with its two neighbouring solids. In rev-vdW-DF2's tests of this slab with Cl, CO and an adatom, a finer k-mesh than the energies' moved an energy of adsorption by up to 0.01 eV (1.1%), a wider cell (where the site was the same) by 0.006 eV (0.5%), and more held layers by 0.04 eV (3.5%), where the percentages are of those energies' mean size. The film is taken to be this form of the crystal, though it may grow in another, or be amorphous.", "method": "Plane-wave PAW DFT. rev-vdW-DF2 made the structures and vibrations, from starts that learned potentials proposed, and r²SCAN+rVV10, optB88-vdW and RPBE are single points on those structures. optB88-vdW is close kin to rev-vdW-DF2, so their agreement shows little, and RPBE has no dispersion, so it binds large fragments too weakly. A star marks what is adsorbed. Each fragment is alone in its cell on a clean face, where a film that grows is crowded and rough. Energies are electronic, with no zero-point energy unless they say so. The slab is Ti24Si48, with its lowest 30 atoms held, in a cell of 1.36 nm² by 22.5 Å, with a dipole correction. Its k-mesh is 2×2 shifted for structures and 3×3 for energies, which are extrapolated from a Gaussian smearing of 0.2 eV. Each energy had a search for lower electronic states. rev-vdW-DF2's also tested for a magnet, and the other methods have spin only where it found one. Free molecules and solids were relaxed in rev-vdW-DF2 too, in cells and meshes of their own, and each method has one cutoff for them and the slab. Atoms count as bonded within 1.22 times the sum of their covalent radii plus 0.1 Å, and hollows of different stacking aren't told apart. Wavenumbers are with the slab held still, so by the reduced mass the stretch of a bond to one of its atoms is too low, by up to about half where that atom is much the lighter.", "search": "The learned potential PET-MAD relaxed 40 starts, which were made by docking it at random sites. It then tried 16 changes to the lowest. Another learned potential relaxed 48 more starts. DFT relaxed 7 of the proposed structures.", "known_errors": ["Against 9 binding energies of H, O and small molecules on Ru, Rh and Ir, derived from measurements, the mean absolute error was 0.33 eV (29% of the mean size) in rev-vdW-DF2, 0.49 (43%) in r²SCAN+rVV10, 0.33 (29%) in optB88-vdW and 0.29 (25%) in RPBE. In rev-vdW-DF2, all of them were too strong. RPBE's error is mostly that of NH₃ and two alkanes, which it binds too weakly or not at all. In rev-vdW-DF2, 7 differences between them of over 0.2 eV (0.61 on average) were 25% off, and 100% had the right sign. So rev-vdW-DF2 missed our pass mark (0.2 eV and 25%, with differences under 50% off and 85% right in sign). Trends between faces are barely tested. No measured case had a halogen, a precursor or a large ligand, or was on Mo or a compound.", "A random 75 early fragments were searched again, about three times as hard and from another seed. In rev-vdW-DF2 that found a state over 0.1 eV lower (3% of a mean formation energy) in 6 of them, by at most 0.8 eV. The larger ones among them had had about 50 to 65 starts on PET-MAD, where later ones have 112."], "first_starts_that_became_something_else_on_PET-MAD": {"Br* + Si*": 7}, "formation_energy_eV": {"reaction": "SiH4(g) + HBr(g) → SiBr* + 2.5 H2(g)", "rev-vdW-DF2": -1.09, "r²SCAN+rVV10": -0.97, "optB88-vdW": -0.95, "RPBE": -0.51, "range": "0.58 eV, 66% of their mean size (0.14 eV without RPBE)", "signs": "agree"}, "in_rev-vdW-DF2": {"bonded": "Si to 3 Si and 2 Ti", "bonds_to_the_slab_Å": {"Si1–Si(s)": [2.36, 2.54, 2.71], "Si1–Ti(s)": [2.57, 2.6]}, "own_bonds_Å": {"Si1–Br2": 2.25}, "bader_charge_e": -0.38, "bader_charges_e": {"Si1": 0.26, "Br2": -0.64}, "work_function_eV": {"clean": 4.68, "with_it": 4.78}, "d_band_centre_of_the_bonded_atoms_when_clean_eV": 1.08, "largest_move_of_a_slab_atom_Å": 0.67, "wavenumbers_cm-1": "38 47 121 190 271 432", "poses_and_their_eV_above_it_on_the_structures_mesh": [["Si to 3 Si and 2 Ti", 0.0], ["Si to 3 Si and 2 Ti", 0.06], ["Si to 3 Si and 1 Ti", 0.12], ["Si to 2 Si and 2 Ti", 0.28]], "structure_Å": "Si1 0.00 0.00 0.48; Br2 -0.38 0.57 2.63; Ti(s) -0.85 0.76 -1.82; Ti(s) 2.14 -0.04 -1.00; Si(s) -1.69 -1.47 -0.71; Si(s) 0.99 2.28 -0.59; Si(s) 0.90 -2.16 0.13"}, "run_times": ["a search for a fragment's poses with the learned potential PET-MAD (74 atoms): 145 s on 16 vCPUs (AMD EPYC).", "relaxations with a learned potential, and not DFT (74 atoms): 3 s on one shared H100.", "rev-vdW-DF2 relaxation of a slab, 8 runs (72 to 74 atoms): 25 to 167 s each on 16 vCPUs (AMD EPYC, Intel Xeon).", "rev-vdW-DF2 single point on a slab, with a search for lower electronic states, 3 runs (72 to 74 atoms): 15 to 190 s each on 16 vCPUs (AMD EPYC).", "r²SCAN+rVV10 single point on a slab, with a search for lower electronic states, 2 runs (72 to 74 atoms): 68 to 119 s each on 16 vCPUs (AMD EPYC).", "optB88-vdW single point on a slab, with a search for lower electronic states, 2 runs (72 to 74 atoms): 23 to 45 s each on 16 vCPUs (AMD EPYC).", "RPBE single point on a slab, with a search for lower electronic states, 2 runs (72 to 74 atoms): 25 to 31 s each on 16 vCPUs (AMD EPYC).", "rev-vdW-DF2 force constants of an adsorbate by finite differences in the DFT code (74 atoms): 173 s on 16 vCPUs (AMD EPYC)."]}